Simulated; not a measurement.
{"formula": "Tl2Cu3AcF12", "space_group": "R-3m", "property": "relaxed structure and formation energy", "method": {"name": "r²SCAN", "program": "our DFT code", "known_error": "On oxides and halides in our tests, it missed measured formation enthalpies by 0.07 eV per atom and volumes by 1% on average."}, "notes": ["A learned potential took the relaxation's first steps, and DFT finished it. No distortion of lower symmetry was looked for, except any that an order of spins or orbitals brings, so the crystal may be unstable against one.", "The values with spin–orbit coupling rest on a further run, with no atom moved and the spins started along c. All the others leave it out. In our tests on six compounds, our DFT code and VASP differed by 0.01 eV per atom on average in the coupling's effect on the formation energy.", "The hull is built from a list of measured and predicted phases of these elements, in the same method. Most of those were relaxed by a learned potential and then loosely by DFT, which in a few left the potential's cell as it was.", "In our tests the cohesive energies of 22 transition metals missed by 0.4 eV per atom on average, and a compound carries its elements' errors in proportion.", "Without spin–orbit coupling, which lowers free atoms of Tl, Pb, Bi and Po, the cohesive energy is too high.", "A label such as F1 counts that element's sites, in the structure's order.", "The formation energy is relative to hcp Tl, fcc Cu, fcc Ac and F₂ molecules.", "Our list of phases has no other structure of this formula, so none was compared.", "Actinium has no stable isotope, so this crystal is radioactive.", "Without a U, r²SCAN can turn an insulating oxide or halide with moments into a metal.", "r²SCAN can give a metal moments that are too large, or that the real one lacks, and can choose the wrong order."], "caution": "Some of these results are doubtful; see the notes after them.", "values": {"formation_energy_eV_per_atom": -2.464, "energy_above_hull_meV_per_atom": 32, "cohesive_energy_eV_per_atom": 4.13, "band_gap_eV": 0.0, "states_at_fermi_level_per_eV_per_atom": 0.04, "unenhanced_sommerfeld_coefficient_mJ_per_K2_per_mol_of_atoms": 0.1, "density_g_per_cm3": 6.52, "volume_Å3_per_atom": 14.91, "magnetic_order": "ferromagnetic", "kind_of_order_is_decided_in_this_method": false, "net_moment_μB_per_formula_unit": 4.0, "formation_energy_with_spin_orbit_eV_per_atom": -2.441, "band_gap_with_spin_orbit_eV": 0.0, "states_at_fermi_level_with_spin_orbit_per_eV_per_atom": 0.04, "dimensions_of_bonding": 3, "is_polar": false, "nearest_neighbours_Å": {"Cu–F": 1.88, "Tl–F": 2.58, "Ac–F": 2.6}, "neighbours": {"Tl": "3 F at 2.58 Å [TlF₃ trigonal pyramid]", "Cu": "6 F (2 at 1.88 and 4 at 2.00 Å) [CuF₆ octahedron, angles 84 to 96°]", "Ac": "12 F (6 at 2.60 and 6 at 2.74 Å) [AcF₁₂ icosahedron]", "F1": "2 Cu at 2.00 Å (143° apart) and 1 Ac at 2.74 Å", "F2": "1 Cu at 1.88 Å, 1 Tl at 2.58 Å and 1 Ac at 2.60 Å"}, "shortest_distances_of_other_pairs_Å": {"Cu–Ac": 3.46, "Tl–Tl": 3.54, "Cu–Cu": 3.81}, "lowest_mixture_of_other_formulas": [{"formula": "TlCuF3", "space_group": "I4/mcm", "share_of_atoms": 0.37, "formation_energy_eV_per_atom": -1.91, "structure_is_from": "our own calculations"}, {"formula": "CuF2", "space_group": "P2_1/c", "share_of_atoms": 0.278, "formation_energy_eV_per_atom": -1.833, "structure_is_from": "the Materials Project"}, {"formula": "AcF3", "space_group": "P6_3cm", "share_of_atoms": 0.222, "formation_energy_eV_per_atom": -4.577, "structure_is_by_analogy": true}, {"formula": "Tl2F5", "space_group": "P6_3mc", "share_of_atoms": 0.13, "formation_energy_eV_per_atom": -2.025, "structure_is_by_analogy": true}], "energy_above_that_mixture_meV_per_atom": 32}, "structure": {"cell": {"a": 7.614, "c": 16.043}, "sites": [["Tl", "6c", 0, 0, 0.3897], ["Cu", "9d", 0.5, 0, 0.5], ["Ac", "3a", 0, 0, 0], ["F", "18h", 0.1189, 0.8811, 0.1404], ["F", "18h", 0.146, 0.854, 0.7173]], "relaxed_in": "r²SCAN", "before_relaxation": {"source": "a calculated one from the Alexandria database", "space_group": "R-3m", "cell": {"a": 7.719, "c": 16.239}, "sites": [["Tl", "6c", 0, 0, 0.3882], ["Cu", "9d", 0.5, 0, 0.5], ["Ac", "3a", 0, 0, 0], ["F", "18h", 0.1191, 0.8809, 0.1395], ["F", "18h", 0.1471, 0.8529, 0.716]]}}, "notes_on_the_results": {"notes": ["The states at the Fermi level are averaged over about 0.1 eV. Its bands overlap so little that this average may be what gives it most of them, so they and the Sommerfeld coefficient are only rough.", "Through its 3 F, Tl shares corners with 3 Cu and 3 Ac. Through its 6 F, Cu shares faces with 2 Ac, and corners with 2 Tl and 4 Cu (Cu–F–Cu 143°). Through its 12 F, Ac shares faces with 6 Cu, and corners with 6 Tl.", "The magnetic order is undecided, since the lowest states are too close to rank with confidence.", "Any gap is under 0.05 eV, as the valence and conduction bands touch or nearly do. They are at most 0.01 eV apart.", "With spin–orbit coupling any gap is at most 0.03 eV."]}, "run_times": {"relaxation_and_ground_state": ["The learned potential PET-MAD, first guess at the structure, which DFT may not use (18 atoms): 10 s on 4 vCPUs (AMD EPYC).", "Our DFT code, r²SCAN single point, 3 runs (18 atoms): from 21 s (98 k-points, light settings) to 46 s (98 k-points, spin-polarised, light settings) on 4 vCPUs (Intel Xeon), summing to 1.9 min.", "Our DFT code, r²SCAN single point, 10 runs (spin-polarised): from 16 s (18 atoms, 128 k-points, light settings) to 3.8 min (72 atoms, 64 k-points, light settings) on 16 vCPUs (Intel Xeon), summing to 10 min.", "Our DFT code, r²SCAN relaxation, 7 runs (spin-polarised): from 86 s (18 atoms, 7×7×7 k-mesh, 2 steps) to 49 min (72 atoms, 24 k-points, 12 steps) on 16 vCPUs (Intel Xeon), summing to 92 min.", "Our DFT code, r²SCAN relaxation (36 atoms, 108 k-points, spin-polarised, 14 steps): 44 min on 32 vCPUs (Intel Xeon).", "Our DFT code, r²SCAN relaxation, with its SCF unconverged (36 atoms, 108 k-points, spin-polarised, 1 step): 8.9 min on 16 vCPUs (Intel Xeon).", "Our DFT code, r²SCAN single point with band energies, 6 runs (18 atoms, 400 k-points, spin-polarised): from 34 s (bands at 12 k-points) to 84 s (bands at 73 k-points) on 16 vCPUs (Intel Xeon), summing to 5.3 min.", "Our DFT code, r²SCAN single point with density of states (18 atoms, 80 k-points, 640-point k-mesh for the density of states, spin-polarised): 31 s on 16 vCPUs (Intel Xeon).", "Our DFT code, r²SCAN+SOC single point with density of states (18 atoms, 80 k-points, 640-point k-mesh for the density of states): 4.5 min on 16 vCPUs (Intel Xeon).", "Our DFT code, r²SCAN+SOC single point with band energies (18 atoms, 80 k-points, bands at 13 k-points): 2.4 min on 16 vCPUs (Intel Xeon).", "Together these used 56 vCPU-hours."]}}